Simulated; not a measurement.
{"formula": "Ni2Pd6Ag", "space_group": "P-6m2", "property": "electric field gradients and quadrupole couplings", "method": {"name": "r²SCAN", "program": "our DFT code", "known_error": "In our tests on 74 crystals, none a known magnet or with a U, 83 quadrupole couplings lay typically 10% from the measured ones, but small ones can be far off, and in four salts with nearly degenerate d orbitals Fe's Mössbauer splittings were mostly 1.6 to 3 times too large."}, "notes": ["The gradients are for atoms at rest. Vzz is the tensor's principal value of largest size. A coupling is the size of eQVzz/h, for the isotope's tabulated quadrupole moment Q (Stone, IAEA, INDC(NDS)-0833, 2021). A site's number counts its element's sites in the structure's order.", "The gradient at Ni is less sure than the known error says. In our repeats of gradients over 0.3 × 10²¹ V/m² that passed our other checks, our DFT code's and VASP's sizes differed by over a quarter at 17 of 48 sites of Ni and 12 of 44 of Ir, against 4% of all others.", "The gradients are those of the magnetic state, whose order, uneven filling of the orbitals or slight distortion can give a site a gradient or an asymmetry that the structure's symmetry forbids. Where it makes a site's atoms differ, the largest is given. An NQR line leaves out the hyperfine field of that order, which would split it.", "The remaining notes are on the crystal's structure and ground state.", "r²SCAN can give a metal moments that are too large, or that the real one lacks, and can choose the wrong order."], "caution": "Some of these results are doubtful; see the notes after them.", "values": {"sites": {"Ni": {"Vzz_1e21_V_per_m2": 2.32, "asymmetry": 0.0, "Vzz_axis": "along c", "isotope": "61Ni", "quadrupole_coupling_size_MHz": 9.09, "highest_NQR_line_MHz": 4.55}, "Pd1": {"Vzz_1e21_V_per_m2": -3.49, "asymmetry": 0.0, "isotope": "105Pd", "quadrupole_coupling_size_MHz": 55.6, "highest_NQR_line_MHz": 16.7}, "Pd2": {"Vzz_1e21_V_per_m2": 1.17, "asymmetry": 0.0, "isotope": "105Pd", "quadrupole_coupling_size_MHz": 18.7, "highest_NQR_line_MHz": 5.62}, "Pd3": {"Vzz_1e21_V_per_m2": 7.68, "asymmetry": 0.0, "isotope": "105Pd", "quadrupole_coupling_size_MHz": 123, "highest_NQR_line_MHz": 36.8}, "Ag": {"Vzz_1e21_V_per_m2": -2.1, "asymmetry": 0.0}}}, "structure": {"cell": {"a": 2.75, "c": 20.127}, "sites": [["Ni", "2g", 0, 0, 0.3348], ["Pd", "2g", 0, 0, 0.1178], ["Pd", "2h", "1/3", "2/3", 0.2332], ["Pd", "2h", "1/3", "2/3", 0.4342], ["Ag", "1c", "1/3", "2/3", 0]], "relaxed_in": "r²SCAN", "starting_structure": "a calculated one from the Alexandria database"}, "ground_state": {"method": "r²SCAN", "program": "our DFT code", "energy_above_hull_meV_per_atom": 83, "magnetic_order": "antiferromagnetic"}, "notes_on_the_results": {"notes": ["By Löwdin's projections, Ni's d orbitals hold 8.63 electrons, and dxy + dx²−y² − (dxz + dyz)/2 − dz² is +0.16, with z along the axis of Vzz. These counts move charge from anions to cations, so they compare only between sites with like neighbours, and to about 0.03 electron. A positive imbalance makes Vzz more positive, but uneven p orbitals, which aren't counted, often outweigh it.", "The gradient at Pd1, Pd2 and Pd3 is what is left of large parts that cancel. In our repeats of gradients over 0.3 × 10²¹ V/m² that passed our other checks, our DFT code's and VASP's sizes differed by over a quarter at 3 of 36 sites of Pd and 12 of 55 of Pt.", "At Pd1, Pd2, Pd3 and Ag, a coarser mesh of k-points may change the gradient by up to a quarter, or by 0.04 × 10²¹ V/m² where it is small."]}, "run_times": {"this_property": ["Our DFT code, r²SCAN single point with electric field gradients, 2 runs (18 atoms, spin-polarised): 2.5 min (648 k-points) and 4.2 min (1,058 k-points) on 16 vCPUs (Intel Xeon).", "Our DFT code, r²SCAN single point (18 atoms, 648 k-points, spin-polarised): 1.9 min on 16 vCPUs (AMD EPYC).", "Together these used 2.3 vCPU-hours."]}}